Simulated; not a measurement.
{"formula": "Ba4PSe2Cl", "space_group": "P2/m", "property": "relaxed structure and formation energy", "method": {"name": "r²SCAN+rVV10", "program": "dft"}, "notes": ["A learned potential took the relaxation's first steps, and DFT finished it. No distortion of lower symmetry was looked for, except any that an order of spins or orbitals brings, so the crystal may be unstable against one.", "The hull is built from a list of measured and predicted phases of these elements, in the same method. Most of those were relaxed by a learned potential and then loosely by DFT, which in a few left the potential's cell as it was.", "A label such as Ba1 counts that element's sites, in the structure's order.", "Our list of phases has no other structure of this formula, so none was compared."], "caution": "Some of these results are doubtful; see the notes after them.", "values": {"formation_energy_eV_per_atom": -2.171, "energy_above_hull_meV_per_atom": 25, "cohesive_energy_eV_per_atom": 4.57, "band_gap_eV": 0.79, "gap_is_direct": true, "least_direct_gap_eV": 0.79, "density_g_per_cm3": 4.55, "volume_Å3_per_atom": 35.29, "magnetic_order": "none", "dimensions_of_bonding": 3, "is_polar": false, "nearest_neighbours_Å": {"Ba–P": 3.18, "Ba–Se": 3.24, "Ba–Cl": 3.28}, "neighbours": {"Ba1": "1 P at 3.18 Å, 3 Se (2 at 3.24 and 1 at 3.34 Å) and 2 Cl at 3.34 Å [BaPSe₃Cl₂ octahedron]", "Ba2": "2 P at 3.23 Å, 3 Se (1 at 3.24 and 2 at 3.35 Å) and 1 Cl at 3.28 Å [BaP₂Se₃Cl octahedron]", "P": "6 Ba (2 at 3.18 and 4 at 3.23 Å)", "Se1": "6 Ba at 3.24 Å", "Se2": "6 Ba (2 at 3.34 and 4 at 3.35 Å)", "Cl": "6 Ba (2 at 3.28 and 4 at 3.34 Å)"}, "lowest_mixture_of_other_formulas": [{"formula": "BaSe", "space_group": "Fm-3m", "share_of_atoms": 0.5, "formation_energy_eV_per_atom": -2.395, "structure_is_from": "the Materials Project"}, {"formula": "Ba2PCl", "space_group": "R-3m", "share_of_atoms": 0.5, "formation_energy_eV_per_atom": -1.997, "structure_is_from": "the Materials Project"}], "energy_above_that_mixture_meV_per_atom": 25}, "structure": {"cell": {"a": 8.018, "b": 4.658, "c": 7.996, "beta": 109}, "sites": [["Ba", "2m", 0.2517, 0, 0.7644], ["Ba", "2n", 0.2425, 0.5, 0.2392], ["P", "1a", 0, 0, 0], ["Se", "1e", 0.5, 0.5, 0], ["Se", "1g", 0.5, 0, 0.5], ["Cl", "1f", 0, 0.5, 0.5]], "relaxed_in": "r²SCAN+rVV10", "before_relaxation": {"source": "a calculated one from the Alexandria database", "space_group": "P2/m", "cell": {"a": 8.103, "b": 4.704, "c": 8.115, "beta": 108.84}, "sites": [["Ba", "2m", 0.2524, 0, 0.7669], ["Ba", "2n", 0.2423, 0.5, 0.2384], ["P", "1a", 0, 0, 0], ["Se", "1e", 0.5, 0.5, 0], ["Se", "1g", 0.5, 0, 0.5], ["Cl", "1f", 0, 0.5, 0.5]]}}, "notes_on_the_results": {"notes": ["Through its 1 P, 3 Se and 2 Cl, Ba1 shares edges with 12 Ba, and corners with 6 Ba (Ba–P/Se/Cl–Ba 180°). Through its 2 P, 3 Se and 1 Cl, Ba2 shares edges with 12 Ba, and corners with 6 Ba (Ba–P/Se/Cl–Ba 180°).", "The formation energy is relative to bcc Ba, black P (measured enthalpies usually start from red P or else from white P, which lies higher), trigonal Se and Cl₂ molecules.", "No moments survive from a start with parallel spins.", "The band gap is direct, at Γ.", "At its size, the gap in r²SCAN+rVV10 is typically 20 to 40% too narrow, by our tests, and can be under half the real one."], "on_the_method": {"known_error": "On compounds with a large volume per atom in our tests, it missed measured formation enthalpies by 0.06 eV per atom and volumes by 1.7% on average. Its competing phases and elements may have used any of our builds. Put on one zero, their energies agreed within 0.13 meV per atom in nine of ten, but about one magnetic run in fifty ended in another state."}}, "run_times": {"relaxation_and_ground_state": ["The learned potential PET-MAD, first guess at the structure, which DFT may not use (8 atoms): 14 s on 4 vCPUs (Intel Xeon).", "r²SCAN+rVV10 single point (8 atoms, 32 k-points, spin-polarised): 22 s on 4 vCPUs (Intel Xeon).", "r²SCAN+rVV10 relaxation, 2 runs (8 atoms): 8 s (128 k-points, 2 steps) and 9 s (60 k-points, 5 steps) on 16 vCPUs (Intel Xeon).", "r²SCAN+rVV10 single point with band energies (8 atoms, 80 k-points, bands at 137 k-points): 16 s on 16 vCPUs (Intel Xeon).", "r²SCAN+rVV10 single point with band energies (8 atoms, 80 k-points, bands at 5 k-points): 14 s on 4 vCPUs (Intel Xeon).", "Together these used 12 vCPU-minutes."]}}